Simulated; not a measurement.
{"material": "amorphous Si₇₁Na₁₉Al₁₀ oxide", "nominal_atomic_percent": {"Al": 3.75, "Na": 7.13, "O": 62.48, "Si": 26.64}, "how_its_cells_were_made": "The learned potential PET-MAD-S 1.6 cooled 6 melts of about 100 atoms (starting temperature 4000 to 4500 K) at 88 to 99 K/ps, with its pressure corrected to DFT's, to 45% of their starting temperature, and then to 300 K in a few ps. VASP, in r²SCAN+rVV10 without spin, then relaxed each glass's atoms and volume at 0 K. Springs kept the hot anions from pairing. So fast a quench leaves more disorder than a real glass has, and the composition may really crystallise or unmix.", "cell": "Number 3 of 6. One cell's values scatter about the glass's.", "atoms_in_the_cell": {"Al": 3, "Na": 7, "O": 62, "Si": 27}, "structure": {"method": "A learned potential's quench, last relaxed in r²SCAN+rVV10 by our DFT code.", "cubic_cell_side_angstrom": 11.155, "positions_angstrom": {"Al": [[11.04, 9.75, 4.16], [3.54, 4.18, 4.97], [2.69, 7.09, 4.53]], "Na": [[10.2, 2.15, 8.07], [2.06, 9.13, 1.96], [3.53, 10.58, 10.21], [5.4, 7.54, 4.9], [5.83, 1.42, 5.02], [10.01, 2.11, 4.75], [10.85, 9.66, 7.59]], "O": [[2.48, 5.65, 1.87], [6.52, 3.22, 2.4], [5.95, 0.59, 2.44], [10.82, 8.48, 5.36], [0.35, 6.3, 6.71], [3.77, 5.88, 5.07], [7.84, 7.63, 3.58], [6.9, 7.94, 0.15], [9.65, 6.12, 4.8], [9.43, 1.95, 10.32], [4.86, 8.63, 9.79], [4.34, 7.09, 0.68], [9.87, 10.91, 4.71], [7.44, 9.91, 4.81], [10.82, 4.89, 0.14], [10.89, 0.06, 9.18], [0.87, 3.28, 9.46], [7.71, 3.91, 10.18], [6.35, 10.01, 8.09], [5.12, 5.48, 2.56], [9.07, 3.37, 1.31], [2.5, 1.12, 2.42], [7.96, 1.26, 5.71], [0.12, 4.3, 2.59], [9.47, 8.5, 0.3], [1.06, 6.61, 4.19], [5.14, 4.83, 7.6], [5.87, 9.16, 2.89], [7.32, 5.14, 3.98], [2.41, 3.75, 3.74], [7.08, 1.78, 0.39], [2.34, 1.42, 8.09], [8.29, 10.93, 9.67], [1.6, 10.53, 6.77], [3.87, 9.61, 7.68], [8.72, 6.29, 10.32], [2.02, 3.3, 1.15], [10.8, 9.21, 2.48], [3.51, 7.65, 3.07], [0.72, 6.05, 9.3], [2.81, 5.9, 7.88], [5.66, 7.49, 7.5], [3.4, 3.58, 9.16], [8.3, 9.9, 2.23], [2.55, 1.48, 10.69], [2.85, 8.41, 5.63], [4.03, 10.22, 1.19], [0.3, 1.73, 6.36], [1.46, 10.41, 3.89], [8.27, 8.46, 9.03], [5.69, 6.18, 9.78], [8.74, 10.22, 7.07], [3.07, 3.61, 6.54], [9.2, 5.82, 2.18], [4.09, 10.77, 3.84], [2.68, 1.19, 5.27], [10.02, 11.01, 0.61], [4.49, 2.25, 1.03], [7.55, 5.58, 8.06], [9.86, 4.47, 8.83], [5.16, 3.6, 4.52], [1.61, 8.23, 7.99]], "Si": [[5.45, 7.46, 10.76], [4.92, 10.43, 2.46], [3.57, 4.45, 7.78], [6.0, 4.37, 3.4], [5.2, 8.9, 8.22], [9.76, 0.34, 10.22], [11.04, 6.88, 5.24], [1.75, 4.29, 2.41], [9.68, 9.65, 1.43], [1.37, 6.61, 7.93], [8.5, 10.94, 5.57], [3.89, 6.43, 2.08], [10.08, 4.61, 1.55], [1.68, 1.05, 6.61], [2.63, 0.34, 3.88], [6.0, 6.02, 8.2], [8.53, 6.17, 3.63], [8.43, 5.07, 9.32], [5.98, 1.94, 1.56], [2.47, 9.19, 6.95], [0.05, 4.65, 9.75], [7.42, 9.18, 3.36], [7.94, 9.96, 8.45], [2.26, 2.42, 9.35], [8.31, 2.75, 0.0], [8.34, 7.83, 10.55], [2.9, 1.97, 1.09]]}}, "density": {"method": "The volume that VASP's r²SCAN+rVV10 gave after the learned potential's quench.", "known_error": "It was 4% from the measured density (root mean square) in 45 oxide glasses and dense films.", "g_per_cm3": 2.38}, "thermal_conductivity": {"method": "Calculated by the harmonic theory of Allen and Feldman, in r²SCAN+rVV10 without spin, by our plane-wave PAW DFT code. That relaxed the cell's atoms again at its volume, to 0.003 eV/Å, and found its force constants by perturbation theory, at 500 eV and Γ. They were interpolated to 4×4×4 wavevectors, with the long-ranged forces of the Born charges. A mode's diffusivity sums its couplings to the others by the heat flux, and we gave that sum's delta function a Gaussian's standard deviation of 1.4 meV, which is four spacings of the lower half of the modes. The modes have Bose–Einstein statistics, and the structure is frozen at every temperature. Anharmonicity, the long free paths of sound waves, any electrons' heat and a film's interfaces are left out.", "known_error": "It usually reads low, and it failed its check on films. For about 55 bulk oxide glasses at room temperature, it gave a median 0.8 of the measured value, and 0.65 to 1.1 for eight in ten. About a quarter of those were measured as diffusivities, which we multiplied by our own heat capacities. For 19 oxide and nitride films the median was 0.8 too, but that range was 0.5 to 1.6, and it predicted the changes between one laboratory's films no better than assuming none. In–Zn and In–Ga–Zn oxides read 0.45 to 0.75, and no oxide of Hf or Zr could be checked. Other temperatures are nearly unchecked, and the cold values can be much lower still, as Si₃N₄'s was at 100 K.", "at_300_k_w_per_m_k": 0.884, "along_x_y_and_z_at_300_k_w_per_m_k": [0.997, 0.795, 0.859], "by_temperature_w_per_m_k": {"100 K": 0.424, "150 K": 0.6, "200 K": 0.725, "250 K": 0.815, "300 K": 0.884, "400 K": 0.979, "500 K": 1.04, "600 K": 1.08}}, "dielectric_response": {"method": "Perturbation theory in r²SCAN+rVV10 by our DFT code, on a shifted 2×2×2 mesh, with the ions' part from the harmonic modes at Γ. One soft mode can dominate that part in a cell.", "known_error": "These weren't themselves checked against measurements. In 356 oxide cells both constants were a median 2% above those of a method in VASP, whose static constant erred by about 25% against measured oxides. That one was 1.6 to 1.8 times too high for five of nine films with much La or Zr, and only 0.4 to 0.6 of the four highest measured constants, those of Nb₂O₅, SrTa₂O₆, LaLuO₃ and a bismuth borate.", "electronic_dielectric_constant": 2.23, "static_dielectric_constant": 5.22, "mean_born_charges_e": {"Al": 2.52, "Na": 1.09, "O": -1.62, "Si": 3.16}}, "run_times": ["r²SCAN+rVV10 relaxation, perturbation theory with a field and Allen–Feldman sums in our DFT code (99 atoms): 376 s on 16 vCPUs (AMD EPYC)."]}